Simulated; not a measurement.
{"formula": "Rb3Sb2Br9", "space_group": "P-3m1", "property": "spin–orbit splittings at the band edges", "method": {"name": "r²SCAN with spin–orbit coupling", "program": "dft", "known_error": "In our tests on 11 semiconductors with no atom heavier than tellurium, r²SCAN's split-off energies were typically 5% under the measured ones (in Carrier and Wei, arXiv:cond-mat/0403409), while its gaps are usually too narrow, and its spin splittings have had only one test against measurement (Sakano et al., arXiv:1205.3005)."}, "notes": ["The bands, and so the gap, were made self-consistent with spin–orbit coupling, with no atom moved.", "The crystal has an inversion, which with time reversal keeps every level twofold, so no band's spins are split.", "Coordinates of k are in the reciprocal axes of the conventional cell.", "The remaining notes are on the crystal's structure and ground state.", "A real form can lie above another if it is made at high pressure or temperature. DFT can also misrank two forms, as r²SCAN puts rutile above anatase, and hcp Co above bcc.", "The gap of a halide in r²SCAN+rVV10 is typically 25 to 35% too narrow, by our tests.", "With spin–orbit coupling a gap in r²SCAN+rVV10 is usually too narrow, so it needn't be nearer the real one than the gap without."], "caution": "The crystal's structure or ground state is in some doubt; see the notes after the results.", "values": {"r²SCAN_gap_without_the_coupling_eV": 1.99, "r²SCAN_gap_with_the_coupling_eV": 1.87, "valence_top_at": "near k = (0.08, 0, 0)", "conduction_bottom_at": "A", "valence_spin_splitting_meV": 0, "valence_spin_splitting_coefficient_α_eV_Å": 0, "conduction_spin_splitting_meV": 0, "conduction_spin_splitting_coefficient_α_eV_Å": 0}, "measured": ["Measured: optical gap 2.48 eV."], "structure": {"cell": {"a": 7.736, "c": 9.597}, "sites": [["Rb", "1a", 0, 0, 0], ["Rb", "2d", "1/3", "2/3", 0.3329], ["Sb", "2d", "1/3", "2/3", 0.8072], ["Br", "3e", 0.5, 0, 0], ["Br", "6i", 0.1658, 0.8342, 0.6582]], "relaxed_in": "r²SCAN+rVV10", "starting_structure": "a calculated one from the Materials Project"}, "ground_state": {"method": "r²SCAN+rVV10", "program": "dft", "energy_above_hull_meV_per_atom": 14, "magnetic_order": "none"}, "notes_on_the_results": {"notes": ["Without the coupling, the conduction edge at Γ has three levels within 698 meV. With it, the second pair of levels there lies 694 meV higher than the first, and the third 912 meV higher. The closest fit to one threefold level has a split-off energy of 437 meV. That doesn't count as a value, since levels so far apart may be unrelated, and fit by chance.", "Without the coupling, the valence edge isn't a threefold level that lies clear of the other bands, so it gets no split-off energy.", "The remaining notes are on the crystal's structure and ground state.", "The crystal lies 14 meV per atom above another structure of this formula, one from the Materials Project in space group P2_1/c."]}, "run_times": {"this_property": ["r²SCAN single point, 2 runs (14 atoms): 11 s (18 k-points) and 17 s (100 k-points) on 4 vCPUs (Intel Xeon).", "r²SCAN single point with band energies (14 atoms, 18 k-points, bands at 44 k-points): 6 s on 16 vCPUs (AMD EPYC).", "r²SCAN single point with band energies, 2 runs (14 atoms, 18 k-points): 15 s (bands at 12 k-points) and 17 s (bands at 16 k-points) on 4 vCPUs (Intel Xeon).", "r²SCAN+SOC single point with band energies (14 atoms, 18 k-points, with a search for the band edges over many further k-points): 10 s on 16 vCPUs (AMD EPYC).", "Together these used 8.3 vCPU-minutes."]}}